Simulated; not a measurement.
{"compound": "Cu2(C10H17N2)2", "formula": "C20H34Cu2N4", "g_per_mol": 457.6, "ligands_with_charges_guessed_from_their_bond_lengths": {"C10H17N2": "CC1(C)CC2CC(C)(C)[N-]C2=N1, bound by 2 N to 2 metal atoms"}, "crystal": "The start is a measured structure (at 193 K, Beh et al., 2017, doi:10.1021/acs.organomet.6b00954; COD 4087280). As it's used here, it's in Pbca and is made of molecules, with 4 C20H34Cu2N4 in a primitive cell.", "method": "Plane-wave PAW DFT in VASP 6.6.1, at 520 eV, without spin–orbit coupling. rev-vdW-DF2 relaxed the crystal, with its cell and in its starting symmetry unless a mode at Γ proved clearly unstable, and the free molecule. r²SCAN-D4, r²SCAN+rVV10 and, in all but the dearest crystals, PBE0-D4 are single points on those structures. The compound is taken to stay this crystal and to evaporate whole: melting, other crystal forms, the loss of a ligand and decomposition weren't calculated, so a value doesn't show that it can be sublimed. Each molecule is in a cube that keeps it over 9 Å from its images, with a dipole correction. The crystal's k-mesh is 2×2×1 for its energies, in a primitive cell of 10.6×11.3×17.8 Å, and repeats over at least 10.5 Å for its relaxation. PBE0's exact exchange is cut off at 7 Å in both phases. No other size of molecule was tried in the vapour. Every method shares rev-vdW-DF2's harmonic vibrations. The crystal has no thermal expansion or disorder, which overstates the entropy of sublimation and the pressure. The gas is ideal, with one conformer and any mirror image. Above its melting point the real pressure is the liquid's, which is lower. The vibrations come from finite differences, of 0.015 Å in the gas and 0.015 Å in the crystal, in a cell of 240 atoms at one k-point, with Phonopy and no dipole–dipole correction. Imaginary modes count as real, and none as under 8 cm⁻¹. By our own approximation, each group that can turn has a weak further spring, so that its entropy tends to a free rotor's and doesn't grow without limit.", "known_errors": ["In a check against measurements, rev-vdW-DF2 met our marks for enthalpies and temperatures, but missed our mark for changes between like compounds. They're mostly halides, carbonyls, cyclopentadienyls and β-diketonates, with no amide or alkoxide. Some vibrations, single points and gases' shapes were redone after its first scores.", "On 69 measured crystals the enthalpy's mean error was 13% in rev-vdW-DF2, 13% in r²SCAN-D4, 19% in r²SCAN+rVV10 and 11% in PBE0-D4, with biases of +8%, +3%, +17% and +3%. Part of that is the measurements', as two of one compound differ by 13% on average, in the 39 that have several. In rev-vdW-DF2 the change between 92 like pairs was off by 14 kJ/mol (81% of its mean size), with the right sign in 40 of the 53 changes of 10 kJ/mol or more.", "On 29, the kelvins at which a measured pressure is reached were off by 8%, 12%, 8% and 12%, in that order of methods, and the pressures by a mean 1.0, 1.6, 1.0 and 1.7 powers of ten. For the 16 metal-organics, hypothetical packings included, log10 of the calculated pressure over the measured one averaged +1.2, +1.9, +0.1 and +2.4, and 9 M(acac)3's entropies of sublimation were 12 to 20% too high, which r²SCAN+rVV10's high enthalpies offset.", "Hypothetical packings were off by 24% in 25 enthalpies and 15% in 6 temperatures, in rev-vdW-DF2. The worst temperature, ZrBr4's, was off by -44%.", "A second DFT program, our DFT code, repeated 44 early crystals' static energies on the same structures. It differed by a mean 1.5% in r²SCAN+rVV10, but was always lower in rev-vdW-DF2: by 4 to 7% for compounds with carbon, and by up to 18% for halides.", "In small crystals, 680 eV (six tested) or finer grids (five) moved the static energies by 0.6% at most. Another 3 Å on the least vacuum and the mesh's least repeat (eleven) moved them by up to 0.3%, or 2% in SbI3. A larger cell for the vibrations moved six crystals' entropies by up to 1.6%, and their lowest optical modes by up to 7%, but in 39 whose first cell had forces of over 0.04 eV/Å it moved the entropy by up to 6%, and in 17 of those a low mode by 10 to 58%. ", "For a random 30 early molecules of over 35 atoms, a longer search of the gas's shapes, from another seed, gained at most 0.6 kJ/mol (0.3% of the static energy). "], "spin": {"net_unpaired_electrons": "0", "about": "No other spin of the crystal's own molecule was calculated. The monomer's spin was chosen separately."}, "sublimation": [{"change": "Cu2(C10H17N2)2, crystal → Cu2(C10H17N2)2, gas", "static_energy_kJ_per_mol": {"rev-vdW-DF2": 151.6, "r²SCAN-D4": 143.4, "r²SCAN+rVV10": 161.5, "PBE0-D4": 137.5, "range": "24.0 kJ/mol, 16% of their mean size"}, "enthalpy_at_298_K_kJ_per_mol": {"rev-vdW-DF2": 149.0, "r²SCAN-D4": 140.9, "r²SCAN+rVV10": 158.9, "PBE0-D4": 135.0, "range": "23.9 kJ/mol, 16% of their mean size"}, "entropy_at_298_K_and_1_bar_J_per_mol_K": 232, "zero_point_change_kJ_per_mol": -1.0}, {"change": "1/2 Cu2(C10H17N2)2, crystal → CuC10H17N2 (the monomer), gas", "static_energy_kJ_per_mol": {"rev-vdW-DF2": 347.0, "r²SCAN-D4": 363.0, "r²SCAN+rVV10": 374.2, "PBE0-D4": 343.7, "range": "30.5 kJ/mol, 9% of their mean size"}, "enthalpy_at_298_K_kJ_per_mol": {"rev-vdW-DF2": 340.5, "r²SCAN-D4": 356.5, "r²SCAN+rVV10": 367.7, "PBE0-D4": 337.3, "range": "30.4 kJ/mol, 9% of their mean size"}, "entropy_at_298_K_and_1_bar_J_per_mol_K": 234, "zero_point_change_kJ_per_mol": -6.3}], "vapour_pressure_over_the_crystal": {"°C": [25, 200, 250, 300], "log10_Pa": {"r²SCAN-D4": [-7.6, 1.5, 2.9, 4.1], "r²SCAN+rVV10": [-10.7, -0.5, 1.1, 2.5], "PBE0-D4": [-6.6, 3.5, 4.7]}, "K_at_which_it_is_133_Pa_(1_Torr)": {"rev-vdW-DF2": 524, "r²SCAN-D4": 494, "r²SCAN+rVV10": 559, "PBE0-D4": 473, "range": "86 K, 17% of their mean size"}, "share_of_the_molecules_there": {"Cu2(C10H17N2)2": {"rev-vdW-DF2": 1.0, "r²SCAN-D4": 1.0, "r²SCAN+rVV10": 1.0, "PBE0-D4": 1.0}, "CuC10H17N2 (the monomer)": {"rev-vdW-DF2": 1.2e-19, "r²SCAN-D4": 2.3e-23, "r²SCAN+rVV10": 4.6e-20, "PBE0-D4": 6.7e-23}}}, "parts_of_the_first_static_energy_kJ_per_mol": {"parting_the_rigid_molecules_in_rev-vdW-DF2": 152.5, "their_relaxing_in_the_gas_in_rev-vdW-DF2": -0.9, "the_D4_term_of_r²SCAN-D4": 92.4, "the_D4_term_of_PBE0-D4": 149.3}, "in_rev-vdW-DF2": {"mean_bonds_Å": {"measured": {"Cu–N": 1.85, "Cu to Cu (bridged, and perhaps no bond)": 2.747}, "relaxed_crystal": {"Cu–N": 1.854, "Cu to Cu (bridged, and perhaps no bond)": 2.744}, "gas": {"Cu–N": 1.854, "Cu to Cu (bridged, and perhaps no bond)": 2.727}}, "crystal": {"density_g_per_cm3": 1.417, "short_contacts_between_molecules_Å": {"C···H": 2.81, "H···H": 2.26, "N···H": 2.73, "Cu···C": 3.74}, "lowest_optical_modes_at_Γ_cm-1": "23 23 26 34 38 38 39 39 40 43 43 46", "space_group": "Pbca", "hall_symbol": "-P 2ac 2ab", "cell_Å_and_degrees": [10.648, 17.766, 11.341, 90.0, 90.0, 90.0], "fractional_sites": "Cu 0.5406 0.5655 0.5514; N 0.4353 0.6128 0.4443; N 0.3644 0.4975 0.3537; C 0.3753 0.5715 0.3648; C 0.5091 0.7319 0.3555; C 0.3817 0.7335 0.5413; C 0.3285 0.4600 0.1448; C 0.1818 0.4180 0.3049; C 0.2787 0.6886 0.3498; C 0.1944 0.5580 0.2519; C 0.2968 0.6159 0.2795; C 0.4024 0.6935 0.4239; C 0.2665 0.4817 0.2623; H 0.5249 0.7042 0.2699; H 0.5970 0.7280 0.4065; H 0.4883 0.7919 0.3395; H 0.4692 0.7343 0.5933; H 0.3090 0.7045 0.5935; H 0.3516 0.7922 0.5264; H 0.3907 0.5053 0.1128; H 0.3861 0.4089 0.1563; H 0.2567 0.4488 0.0770; H 0.2365 0.3657 0.3156; H 0.1391 0.4323 0.3907; H 0.1059 0.4077 0.2405; H 0.2635 0.7391 0.2954; H 0.1981 0.6824 0.4105; H 0.1204 0.5603 0.3203; H 0.1494 0.5649 0.1651; H 0.3531 0.6274 0.1992"}, "gas": {"Cu2(C10H17N2)2": {"search": "The learned potential OrbMol-v2 relaxed 16 shaken starts, with any groups turned, and no other isomer tried. DFT relaxed the shape that it has in the crystal's start, and the potential's lowest. They ended within 0.3 kJ/mol.", "ligand_atoms_at_bonding_distance": "Cu has 2 N (×2)", "dipole_D": 0.0, "symmetry_within_0.3_Å": {"symmetry_number": 2}, "lowest_modes_cm-1": "19 28 60 67 80 81 87 94 125 126 150 151", "structure_Å": "Cu 1.353 -0.137 0.097; Cu -1.353 0.137 -0.097; N 1.421 1.160 -1.226; N -0.974 1.402 -1.398; N 0.974 -1.402 1.398; N -1.421 -1.160 1.226; C 0.288 1.607 -1.749; C -0.288 -1.607 1.749; C 3.207 0.992 -2.937; C 3.586 2.279 -0.815; C -2.497 1.568 -3.347; C -2.909 2.935 -1.282; C 2.497 -1.568 3.347; C 2.909 -2.935 1.282; C -3.207 -0.992 2.937; C -3.586 -2.279 0.815; C 1.869 3.136 -2.511; C -0.833 3.409 -2.705; C 0.833 -3.409 2.705; C -1.869 -3.136 2.511; C 0.469 2.617 -2.849; C -0.469 -2.617 2.849; C 2.557 1.884 -1.871; C -1.840 2.328 -2.187; C 1.840 -2.328 2.187; C -2.557 -1.884 1.871; H 2.485 0.722 -3.723; H 3.565 0.058 -2.475; H 4.065 1.497 -3.409; H 4.035 1.382 -0.357; H 3.112 2.871 -0.017; H 4.395 2.876 -1.266; H -1.739 1.148 -4.027; H -3.095 0.731 -2.954; H -3.162 2.227 -3.928; H -3.588 2.152 -0.905; H -2.445 3.432 -0.417; H -3.511 3.674 -1.834; H 1.739 -1.148 4.027; H 3.095 -0.731 2.954; H 3.162 -2.227 3.928; H 3.588 -2.152 0.905; H 2.445 -3.432 0.417; H 3.511 -3.674 1.834; H -2.485 -0.722 3.723; H -3.565 -0.058 2.475; H -4.065 -1.497 3.409; H -4.035 -1.382 0.357; H -3.112 -2.871 0.017; H -4.395 -2.876 1.266; H 2.435 3.526 -3.371; H 1.797 3.935 -1.752; H -0.712 4.188 -1.932; H -1.182 3.891 -3.631; H 0.712 -4.188 1.932; H 1.182 -3.891 3.631; H -2.435 -3.526 3.371; H -1.797 -3.935 1.752; H 0.486 2.089 -3.821; H -0.486 -2.089 3.821"}, "CuC10H17N2 (the monomer)": {"search": "The learned potential OrbMol-v2 relaxed 16 shaken starts, with its groups turned and its ligands swung about the metal. DFT relaxed the shape that it has in the crystal's start, and the potential's lowest. The first ended lower, by 10.8 kJ/mol.", "net_unpaired_electrons": 0, "ligand_atoms_at_bonding_distance": "Cu has 1 N", "dipole_D": 2.9, "symmetry_within_0.3_Å": {"symmetry_number": 1, "is_chiral": true}, "lowest_modes_cm-1": "45 61 79 107 125 203 227 236 253 269 280 304", "structure_Å": "Cu -1.504 1.656 -0.668; N 0.626 -0.520 -1.414; N -0.637 0.477 0.388; C 0.217 -0.396 -0.196; C 1.114 -2.895 -1.900; C 2.838 -1.118 -2.314; C -1.746 -0.377 2.435; C -0.478 1.787 2.492; C 2.145 -1.657 0.095; C 0.791 -0.396 2.083; C 0.863 -1.292 0.844; C 1.692 -1.561 -1.407; C -0.544 0.394 1.872; H 0.311 -3.249 -1.234; H 0.683 -2.763 -2.904; H 1.892 -3.674 -1.952; H 2.491 -1.035 -3.356; H 3.216 -0.133 -2.000; H 3.669 -1.842 -2.280; H -1.792 -1.396 2.020; H -2.683 0.137 2.168; H -1.692 -0.449 3.533; H -1.416 2.339 2.314; H 0.353 2.364 2.058; H -0.328 1.719 3.581; H 2.561 -2.644 0.353; H 2.919 -0.893 0.286; H 1.634 0.317 2.072; H 0.801 -0.929 3.046; H 0.229 -2.187 0.989"}}}, "run_times": ["r²SCAN single point on a molecule, to choose its spin, in VASP, 3 runs (30 to 60 atoms): 55 to 122 s each on 16 vCPUs (AMD EPYC, Intel Xeon).", "rev-vdW-DF2 relaxation of a crystal and its cell in VASP (240 atoms): 1,037 s on 32 vCPUs (AMD EPYC).", "rev-vdW-DF2 force constants of a crystal by finite differences in VASP, 5 runs (240 atoms): 2,879 to 3,469 s each on 32 vCPUs (AMD EPYC, Intel Xeon).", "phonons and free energies from the force constants, in Phonopy (240 atoms): 8 s on 4 vCPUs (AMD EPYC).", "single points on a crystal, up to r²SCAN+rVV10, in VASP (240 atoms): 812 s on 32 vCPUs (AMD EPYC).", "single points on a crystal, up to PBE0, in VASP (240 atoms): 6,291 s on 32 vCPUs (AMD EPYC).", "rev-vdW-DF2 single point on a molecule in its crystal's shape, in VASP (60 atoms): 141 s on 16 vCPUs (AMD EPYC).", "a search of a molecule's shapes, with the learned potential OrbMol-v2, 4 runs (30 to 60 atoms): 16 to 89 s each on 8 vCPUs (AMD EPYC, Intel Xeon).", "rev-vdW-DF2 relaxation of a molecule in VASP, 4 runs (30 to 60 atoms): 492 to 986 s each on 16 vCPUs (AMD EPYC).", "rev-vdW-DF2 force constants of a molecule by finite differences in VASP, 8 runs (30 to 60 atoms): 1,428 to 10,284 s each on 16 vCPUs (AMD EPYC, Intel Xeon).", "single points on a molecule, up to r²SCAN+rVV10, in VASP, 2 runs (30 to 60 atoms): 380 to 1,019 s each on 16 vCPUs (AMD EPYC).", "single points on a molecule, up to PBE0, in VASP, 2 runs (30 to 60 atoms): 360 to 661 s each on 16 vCPUs (AMD EPYC)."]}